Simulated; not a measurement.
{"formula": "CrRu", "space_group": "Cmmm", "property": "Bader charges", "method": {"name": "r²SCAN, with Bader's analysis of the density", "program": "our DFT code", "known_error": "In our tests on over 100 crystals, our DFT code's and VASP's mean charges of an element differed by 0.01 e in the median, and by about 0.3 e at most, in perchlorates, where our DFT code's match a calculation with all the electrons."}, "notes": ["Sites are numbered by element in the order of the structure's list, and are given only where an element's atoms differ by 0.05 e or more.", "A range is over the atoms of one site, which the magnetic order or its distortion makes unlike.", "A Bader charge is not an oxidation state: in a salt it's usually smaller, and in an alloy it also counts how the atoms share the space.", "Our own script averages the atoms' charges, and gives any maximum of the density on a bond between two like atoms of a non-metal or metalloid to those atoms.", "Electrons between the atoms, as in an electride, count as an atom's unless the density has a maximum there.", "The remaining notes are on the crystal's structure and ground state.", "r²SCAN puts the magnetic metals Cr, Fe and Co too low in energy beside many of their compounds, so one that has been made can seem unstable, most of all where that element is among its competing phases.", "r²SCAN can give a metal moments that are too large, or that the real one lacks, and can choose the wrong order."], "caution": "The crystal's structure or ground state is in some doubt; see the notes after the results.", "structure": {"cell": {"a": 5.843, "b": 6.358, "c": 2.799}, "sites": [["Cr", "4g", 0.2073, 0, 0], ["Ru", "4j", 0, 0.2859, 0.5]], "relaxed_in": "r²SCAN", "starting_structure": "a calculated one from the Alexandria database"}, "values": {"mean_charges_e": {"Cr": 0.75, "Ru": -0.75}, "charges_of_unlike_sites_e": {"Ru": {"from": -0.78, "to": -0.72}}, "mean_basin_volumes_Å3": {"Cr": 9.8, "Ru": 16.2}}, "ground_state": {"method": "r²SCAN", "program": "our DFT code", "energy_above_hull_meV_per_atom": 136, "magnetic_order": "antiferromagnetic"}, "notes_on_the_results": {"notes": ["The remaining notes are on the crystal's structure and ground state.", "In its magnetic order, a distortion shifts atoms by up to 0.01 Å, which is averaged out in the structure that is given."]}, "run_times": {"this_property": ["Our DFT code, r²SCAN single point with Bader charges (16 atoms, 1,152 k-points, spin-polarised): 2.5 min on 16 vCPUs (AMD EPYC)."]}}